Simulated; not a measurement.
{"material": "amorphous SiO₂/largely crystalline HfO₂ with an oxide layer of 75% Ba and 25% Yb", "family": "dipole layers between amorphous silica and largely crystalline hafnia", "design": {"dopant": "Yb", "codopant": "Ba", "share": 75}, "added_cations_1e14_per_cm2": {"Ba": 5.44, "Yb": 1.81}, "method": "Learned potentials made this structure. NEP89 quenched the two films, and PET-MAD relaxed them, and then, with every mass set to 25 u, melted the middle of the stack at 5000 K, held it at 3200 K for 4.5 ps, cooled it to 1400 K in 9 ps and then to 100 K, and relaxed it. r²SCAN in VASP at 420 eV (PAW, Γ point, dipole correction) then relaxed it for up to 12 steps, towards 0.12 eV/Å. Atoms tagged 0 stayed where the potentials put them, and those tagged 2 moved as one body. A threshold shift is the vacuum step of a blank, which is the same stack with a layer of HfO₂, less this stack's. The learned potential is poor for open 4f shells, so it melted Lu in place of Yb, and only the DFT relaxation tells the two apart. There Yb is trivalent, with its 4f electrons held in the core, so their levels are left out of the gap. Our DFT code has no PAW file of Eu, Gd or Yb with 4f in the core, so VASP calculated these cells. The undoped ones are our DFT code's.", "check_against_measurements": "This method missed its check: for six elements, differences between mean shifts were 0.32 V off, where 0.25 was allowed and predicting no change gives 0.44. That supports a large change's direction, and not its size. The other quantities are unchecked. No measured shift was compared for Ba. No measured shift was compared for Yb.", "limits": "There is no silicon channel, gate metal or fixed charge, and the layer was put at the interface by hand. The potentials have no explicit long-range electrostatics. PET-MAD's energies favour large dipoles more than r²SCAN's do, so it probably exaggerates differences between layers. The slab's free faces can set its gap. The melt's height is fixed by an assumed volume for each oxide, which the added thickness mostly repeats.", "note": "This is one small glass. Its step scatters from glass to glass by 0.6 to 1.2 V, depending on the layer, so only the mean of many is a prediction. A state's shares are of its weight inside VASP's PAW spheres, and another division would give other shares.", "zero_of_the_shifts": "The blank only adds HfO₂ to HfO₂, which should shift nothing, yet its vacuum step lies 0.26 ± 0.05 V from that of the stack with no layer, for an unknown cause. So the zero of these shifts is unsure by about that much, and those from the blank were mostly more negative than the measured ones.", "threshold_shift_of_all_cells_V": {"mean": -1.179, "standard_error": 0.086, "cells": 127, "mean_from_the_stack_with_no_layer": -0.911}, "r2SCAN": {"vacuum_step_hafnia_less_silica_eV": -0.406, "slab_gap_eV": 3.963, "highest_filled_state_shares": {"O": 0.9, "Si": 0.0, "Hf": 0.03, "Ba": 0.03, "Yb": 0.04}, "lowest_empty_state_shares": {"O": 0.44, "Si": 0.14, "Hf": 0.09, "Ba": 0.26, "Yb": 0.07}, "threshold_shift_V": -1.448, "largest_force_left_eV_per_angstrom": 0.171, "dopants": {"Ba": {"effective_coordination_number": 5.61, "oxygen_bond_angstrom": 2.711, "share_of_its_oxygens_on_Si": 0.68, "share_of_its_oxygens_on_Hf": 0.5}, "Yb": {"effective_coordination_number": 5.15, "oxygen_bond_angstrom": 2.197, "share_of_its_oxygens_on_Si": 0.67, "share_of_its_oxygens_on_Hf": 0.42}}, "Si_O_Si_bridges": 40, "oxygens_on_one_Si": 16, "O_O_bonds": 0}, "structure_from_the_learned_potentials": {"cell_angstrom": [10.5, 10.5, 30.0], "elements": "O O O O O O O O O O Si O O Si O Si O Si Si Si O O Si O Si Si O O O O O O O O O Si Si Si Si O O O O Si Si Si Si O O O O O O Si O Si Si Si O Si Si O O O Si O O O O O O O Hf O O Hf O O O Hf Hf O Hf O Hf Hf Hf Hf O Hf O O Hf O O O Hf Hf Hf O O O O O O O O O O O O Hf Hf O Hf Hf O O O Hf O O Hf O O O O O Hf O O O O O O Hf O O Hf O O O O Hf Ba Yb O O O Ba Ba Ba O Ba O O O O Yb Ba O", "tags": "00000010100110011001011100111000000101111111001101010010101110101011111111121122221111221121212211222221111222121122121111112121212212212211222211111111111111111", "positions_angstrom": [[5.554, 1.892, 6.471], [6.562, 4.452, 5.963], [10.26, 9.547, 7.909], [0.335, 1.472, 9.028], [4.855, 10.169, 7.836], [3.696, 0.195, 5.495], [8.587, 2.057, 11.836], [0.95, 10.071, 5.582], [10.201, 3.947, 18.854], [6.982, 8.707, 7.937], [5.445, 3.518, 6.766], [3.716, 5.11, 15.825], [4.326, 0.683, 11.89], [2.313, 3.588, 6.399], [0.058, 5.784, 8.174], [3.576, 6.926, 9.689], [4.411, 2.952, 17.086], [0.138, 5.9, 6.56], [1.889, 1.726, 8.631], [3.43, 4.278, 17.153], [4.656, 7.613, 8.741], [2.996, 8.169, 10.556], [1.444, 8.396, 10.956], [7.957, 3.709, 9.879], [2.177, 0.62, 5.955], [10.296, 10.442, 9.237], [6.344, 5.669, 10.36], [1.812, 1.097, 12.576], [6.24, 1.924, 10.664], [8.821, 9.131, 5.878], [3.919, 3.954, 6.308], [5.776, 3.847, 8.356], [0.394, 7.495, 6.21], [2.238, 0.575, 7.564], [6.264, 9.827, 5.695], [5.742, 0.452, 11.148], [7.304, 8.705, 6.323], [2.965, 1.574, 11.566], [1.066, 5.912, 9.399], [9.399, 10.223, 12.824], [8.916, 0.031, 10.133], [7.981, 6.57, 12.234], [1.431, 8.392, 12.556], [2.732, 4.701, 11.472], [7.601, 5.665, 6.406], [6.919, 4.729, 9.16], [8.564, 0.432, 11.691], [3.806, 5.653, 10.679], [7.612, 5.646, 8.028], [2.436, 6.387, 8.674], [9.173, 5.46, 5.959], [1.308, 1.535, 16.961], [2.057, 3.175, 7.947], [10.387, 9.056, 6.366], [0.855, 9.721, 10.26], [5.102, 0.3, 6.352], [6.628, 5.724, 12.014], [5.566, 8.991, 8.702], [1.385, 4.68, 10.445], [1.397, 10.461, 16.648], [7.396, 2.96, 11.207], [7.103, 7.134, 5.869], [5.578, 6.363, 13.064], [1.957, 2.213, 5.533], [10.05, 8.199, 16.136], [1.336, 4.87, 6.049], [5.691, 9.681, 10.152], [6.904, 4.069, 12.29], [3.266, 3.183, 11.781], [0.568, 7.111, 10.404], [2.77, 1.488, 9.953], [6.999, 10.474, 12.105], [4.906, 2.934, 19.306], [4.486, 9.711, 19.716], [8.247, 6.882, 20.827], [1.322, 7.135, 22.972], [8.634, 7.757, 16.818], [8.408, 4.335, 20.506], [8.322, 5.77, 24.448], [10.072, 4.47, 24.077], [4.825, 1.886, 22.975], [4.825, 5.767, 24.444], [10.287, 5.296, 20.43], [8.233, 1.571, 20.793], [1.174, 2.554, 18.823], [8.321, 8.054, 19.107], [6.57, 9.719, 24.074], [6.575, 4.474, 24.075], [2.303, 10.278, 15.279], [6.616, 0.231, 20.303], [6.571, 8.246, 22.682], [1.656, 4.296, 20.239], [1.321, 1.884, 22.977], [1.318, 6.817, 20.829], [1.321, 8.575, 24.498], [8.32, 0.517, 24.452], [5.013, 7.947, 18.739], [9.989, 0.155, 20.355], [10.07, 9.721, 24.075], [3.073, 2.996, 22.691], [10.072, 2.996, 22.689], [8.319, 8.576, 24.494], [4.826, 3.326, 24.502], [9.889, 1.477, 18.834], [8.287, 9.537, 20.64], [4.943, 6.901, 20.775], [3.056, 7.209, 18.959], [4.819, 0.517, 24.447], [10.072, 8.246, 22.685], [3.072, 8.247, 22.685], [3.13, 1.783, 19.032], [8.322, 7.134, 22.97], [3.176, 5.655, 20.371], [0.786, 7.382, 16.831], [4.821, 7.135, 22.971], [3.073, 4.47, 24.077], [1.204, 1.591, 20.76], [1.323, 5.766, 24.446], [1.392, 9.542, 20.45], [6.624, 5.463, 20.42], [0.126, 4.65, 15.017], [1.824, 4.035, 17.343], [1.2, 8.047, 18.964], [9.98, 9.201, 18.839], [8.323, 3.327, 24.502], [6.699, 9.274, 18.762], [10.07, 5.718, 22.49], [6.53, 4.075, 18.887], [8.322, 1.884, 22.977], [4.882, 1.516, 20.885], [1.322, 3.324, 24.505], [3.065, 0.468, 22.491], [4.825, 4.301, 20.812], [3.072, 5.719, 22.491], [10.068, 0.468, 22.492], [2.972, 0.312, 20.427], [4.822, 8.575, 24.498], [6.569, 0.469, 22.491], [8.323, 2.994, 18.915], [6.482, 1.571, 18.774], [1.319, 0.516, 24.449], [6.574, 5.718, 22.488], [6.575, 2.997, 22.688], [3.071, 9.722, 24.076], [6.458, 5.268, 16.518], [0.774, 9.957, 13.721], [8.458, 3.933, 17.112], [4.881, 8.118, 16.799], [3.961, 4.833, 18.586], [1.968, 3.144, 14.636], [7.482, 8.408, 13.829], [4.585, 0.286, 16.978], [2.323, 5.299, 12.884], [10.266, 5.853, 12.906], [10.081, 6.582, 18.921], [10.441, 9.843, 16.131], [2.106, 9.676, 17.875], [9.989, 7.994, 14.522], [10.322, 5.134, 16.974], [3.396, 7.146, 14.466], [6.665, 6.682, 18.737]]}, "structure_after_r2SCAN": {"cell_angstrom": [10.5, 10.5, 30.0], "elements": "O O O O O O O O O O Si O O Si O Si O Si Si Si O O Si O Si Si O O O O O O O O O Si Si Si Si O O O O Si Si Si Si O O O O O O Si O Si Si Si O Si Si O O O Si O O O O O O O Hf O O Hf O O O Hf Hf O Hf O Hf Hf Hf Hf O Hf O O Hf O O O Hf Hf Hf O O O O O O O O O O O O Hf Hf O Hf Hf O O O Hf O O Hf O O O O O Hf O O O O O O Hf O O Hf O O O O Hf Ba Yb O O O Ba Ba Ba O Ba O O O O Yb Ba O", "tags": "00000010100110011001011100111000000101111111001101010010101110101011111111121122221111221121212211222221111222121122121111112121212212212211222211111111111111111", "positions_angstrom": [[5.554, 1.892, 6.471], [6.562, 4.452, 5.963], [10.26, 9.547, 7.909], [0.335, 1.472, 9.028], [4.855, 10.169, 7.836], [3.696, 0.195, 5.495], [8.561, 2.037, 11.836], [0.95, 10.071, 5.582], [10.474, 3.73, 18.704], [6.982, 8.707, 7.937], [5.445, 3.518, 6.766], [3.959, 4.958, 15.664], [4.35, 0.645, 11.894], [2.313, 3.588, 6.399], [0.058, 5.784, 8.174], [3.595, 6.888, 9.66], [4.697, 2.789, 16.889], [0.138, 5.9, 6.56], [1.889, 1.726, 8.631], [3.696, 4.1, 16.978], [4.656, 7.613, 8.741], [3.012, 8.128, 10.522], [1.466, 8.379, 10.915], [7.943, 3.682, 9.861], [2.177, 0.62, 5.955], [10.296, 10.442, 9.237], [6.42, 5.711, 10.355], [1.835, 1.058, 12.528], [6.256, 1.847, 10.601], [8.821, 9.131, 5.878], [3.919, 3.954, 6.308], [5.776, 3.847, 8.356], [0.394, 7.495, 6.21], [2.238, 0.575, 7.564], [6.264, 9.827, 5.695], [5.764, 0.401, 11.154], [7.304, 8.705, 6.323], [2.994, 1.523, 11.527], [1.092, 5.89, 9.378], [9.436, 10.206, 12.817], [8.92, 0.018, 10.134], [8.044, 6.397, 12.367], [1.462, 8.35, 12.506], [2.808, 4.659, 11.419], [7.601, 5.665, 6.406], [6.919, 4.729, 9.16], [8.575, 0.409, 11.701], [3.873, 5.586, 10.592], [7.612, 5.646, 8.028], [2.453, 6.362, 8.633], [9.173, 5.46, 5.959], [1.624, 1.372, 16.786], [2.057, 3.175, 7.947], [10.387, 9.056, 6.366], [0.875, 9.71, 10.231], [5.102, 0.3, 6.352], [6.638, 5.682, 12.022], [5.566, 8.991, 8.702], [1.435, 4.659, 10.416], [1.67, 10.289, 16.505], [7.369, 2.915, 11.175], [7.103, 7.134, 5.869], [5.58, 6.383, 13.008], [1.957, 2.213, 5.533], [10.252, 8.085, 16.023], [1.336, 4.87, 6.049], [5.704, 9.635, 10.161], [6.778, 3.999, 12.232], [3.312, 3.13, 11.716], [0.588, 7.1, 10.36], [2.802, 1.44, 9.917], [7.014, 10.436, 12.123], [5.189, 2.738, 19.122], [4.726, 9.513, 19.485], [8.527, 6.675, 20.633], [1.613, 6.916, 22.761], [8.851, 7.632, 16.716], [8.688, 4.148, 20.314], [8.612, 5.551, 24.237], [10.363, 4.251, 23.866], [5.115, 1.667, 22.764], [5.115, 5.548, 24.233], [10.565, 5.096, 20.244], [8.516, 1.375, 20.586], [1.459, 2.366, 18.659], [8.585, 7.867, 18.952], [6.861, 9.5, 23.863], [6.866, 4.255, 23.864], [2.522, 10.048, 15.116], [6.91, 0.046, 20.115], [6.861, 8.028, 22.471], [1.944, 4.108, 20.033], [1.612, 1.666, 22.765], [1.606, 6.613, 20.63], [1.612, 8.356, 24.286], [8.611, 0.298, 24.24], [5.289, 7.758, 18.552], [10.285, -0.054, 20.162], [10.361, 9.502, 23.864], [3.364, 2.777, 22.479], [10.363, 2.778, 22.478], [8.61, 8.357, 24.283], [5.116, 3.108, 24.29], [10.192, 1.27, 18.649], [8.579, 9.356, 20.449], [5.217, 6.701, 20.564], [3.332, 7.01, 18.744], [5.109, 0.298, 24.236], [10.363, 8.027, 22.474], [3.363, 8.029, 22.474], [3.416, 1.603, 18.844], [8.612, 6.916, 22.758], [3.462, 5.46, 20.173], [1.009, 7.237, 16.635], [5.112, 6.916, 22.759], [3.364, 4.251, 23.866], [1.499, 1.382, 20.558], [1.614, 5.547, 24.234], [1.686, 9.341, 20.27], [6.899, 5.263, 20.221], [0.327, 4.56, 14.892], [2.086, 3.862, 17.178], [1.486, 7.856, 18.815], [10.264, 8.979, 18.686], [8.614, 3.108, 24.29], [6.962, 9.064, 18.629], [10.36, 5.499, 22.278], [6.813, 3.863, 18.718], [8.613, 1.665, 22.765], [5.169, 1.309, 20.681], [1.612, 3.105, 24.293], [3.355, 0.25, 22.279], [5.103, 4.103, 20.612], [3.363, 5.5, 22.279], [10.358, 0.249, 22.28], [3.259, 0.121, 20.232], [5.112, 8.356, 24.287], [6.86, 0.25, 22.279], [8.604, 2.793, 18.753], [6.753, 1.367, 18.582], [1.61, 0.297, 24.238], [6.864, 5.5, 22.276], [6.866, 2.778, 22.476], [3.361, 9.503, 23.864], [6.708, 5.022, 16.329], [0.827, 9.903, 13.678], [8.742, 3.744, 16.967], [5.174, 7.997, 16.61], [4.244, 4.64, 18.408], [2.166, 3.059, 14.488], [7.55, 8.306, 13.892], [4.842, 0.138, 16.807], [2.444, 5.26, 12.834], [10.412, 5.846, 12.854], [10.369, 6.377, 18.737], [10.671, 9.724, 16.042], [2.37, 9.496, 17.728], [10.093, 7.955, 14.412], [10.567, 4.966, 16.862], [3.478, 7.112, 14.512], [6.93, 6.483, 18.544]]}, "run_times": ["melt and quench of 2 cells with the learned potential PET-MAD, 64 runs (161 atoms): 2,278 to 5,481 s each on 4 vCPUs (AMD EPYC, Intel Xeon).", "r²SCAN relaxation in VASP, 127 runs (161 atoms): 1,347 to 9,140 s each on 16 vCPUs (AMD EPYC, Intel Xeon).", "HSE06 single point in VASP, 4 runs (161 atoms): 1,898 to 2,344 s each on 16 vCPUs (AMD EPYC)."]}